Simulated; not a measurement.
{"what": "the Ga 2p, Al 2p and O 1s XPS lines at a defect", "defect": "a vacancy of O", "place": "0.8 Å into the amorphous Al₂O₃ from interface 1, the Ga face, (0001), of GaN under Al₂O₃", "stack": "Al₂O₃ on GaN(0001)", "series": ["XPS lines: the O vacancy in a stack of Al₂O₃ on GaN(0001), by its depth at interface 1, the Ga face, (0001), of GaN under Al₂O₃"], "model": "The clean cell has 285 atoms and is 11.5 × 11.5 Å in the plane. It repeats 13 Å of GaN and 11 Å of amorphous Al₂O₃, with no vacuum. The cell is a periodic stack of 13 Å of GaN(0001), at its own r²SCAN lattice in the plane, and 11 Å of amorphous Al₂O₃, of about 3.2 g/cm³. The channel's two faces have 14 Ga–O, 12 N–Al, 3 N–H and 1 Ga–H bonds. The film has just enough oxygen to close every shell. The learned potentials NEP89 and PET-MAD melted the film and cooled it over about 110 ps, with restraints that kept the faces' chosen bonds, the layers and a small dipole, and hindered its crystallising. It was chosen from several such quenches for a clean gap and a weak field in the channel, in r²SCAN. r²SCAN made and undid 24 defects in it, to let it settle, and relaxed its atoms and its period. A real interface has many local structures, and this is only one model. The disorder of so small a cell leaves a built-in field of about 0.9 V/nm in the film, in HSE06, which shifts its levels with depth. The Al₂O₃ has partly ordered, following the crystal, with its O in five planes, so it is no true glass, though its band edges are taken as the glass's.", "method": "XPS binding energies by ΔSCF in VASP 6.6.1, with plane waves to 420 eV and PAW potentials, in the screened hybrid HSE06, the meta-GGA r²SCAN and the GGA PBEsol, each self-consistent. A binding energy is the total energy with one core electron taken from one atom, less the ground state's, with the atoms held. The valence electrons relax about the hole. The hole is spherical and has no spin, and the other core electrons are frozen, so there are no multiplets, spin–orbit splittings, satellites or widths. The structures were relaxed beforehand in our DFT code's HSE06. The runs have the one k-point (¼, ¼, ¼). The electron leaves the cell, and the hole's periodic images are removed by this study's own solution of Komsa and Pasquarello's model, with the layers' calculated optical permittivities. That leaves a lone hole at its nearest interface, with the thick layer on each side going on for ever, and with any layer of under 8.5 Å between them as it is. No layer has free carriers. The defect has the lowest form that a search found near its site, from starts that were built by rule or proposed by learned potentials. It's named as it was built, and its bonds show what it became. Only a few of the added and near atoms have a hole. Most near ones were picked for a bond to an added atom or for the largest change of their potential in our DFT code, so they aren't typical. Each charge has the spin that a search for lower electronic states found in our DFT code, and keeps it with the hole. Of the charges that stayed at the defect, those given are up to three that HSE06 has lowest as the Fermi level crosses the gap of GaN, with the one at its top, and the neutral one of a bare O vacancy. None under −4 was tried, and those over +4 only for some impurities and added protons. The defect's own images are removed by that model too, with static permittivities, and its cell is lined up with the clean stack at the far atoms. The PAW files are Al_GW, Ga_d, H, N and O. VASP's warning from BRMIX comes once, as a charged cell's run starts from neutral atoms' densities, and is harmless there. Where mixing didn't settle, a run went on by direct minimisation, and any error from FEXCP is that first try's.", "known_errors": "Against measurements, this study's HSE06 values (r²SCAN's at metals) were off on average by 0.32 eV (28.4%) in 55 shifts of atoms at interfaces or defects (with the right sign in 50 of the 51 of 0.3 eV or more), 0.33 eV (12.1%) in 16 shifts between layers (with the right sign in 16 of the 16 of 0.3 eV or more) and 0.42 eV (42% of a typical shift of 1 eV) in 38 lines counted from another element's or from a metal's Fermi level. Our marks are 25% with nine right signs in ten for each of the first two groups, and 0.5 eV for the third. By those, the first misses. Without GeO₂'s values, whose miss led us to change Ge's PAW file, the first group was 0.29 eV (26.6%) off, and the first misses. 49 more measured values have no calculated one. A measured peak's assignment to a bonding is itself often inferred, and some were measured on another shell, as Ga's and Ge's 3d. Of the shifts in the first two groups, Ga's 6 were 0.39 eV (55%) off, too small; O's 12 were 0.50 eV (32.1%) off. As a test of the frozen core, HSE06's shifts between gas molecules were set against all-electron ΔSCF in PySCF: Ga 2p was, on average over 2 shifts, 0.08 eV (5%) too large; Al 2p was, on average over 2 shifts, 0.15 eV (12%) off; O 1s was, on average over 15 shifts, 0.02 eV (1%) off. In r²SCAN, a cell of twice the area moved six shifts in three clean stacks by up to 0.04 eV (4% of a shift of 1 eV), and a 4 × 4 mesh of k-points by up to 0.01. A shift between two layers includes this model's interface dipole. Its error can only be judged from the band offsets, which have the functional's own error too. In our DFT code's HSE06 its barrier for holes from GaN into amorphous Al₂O₃, at its (0001) face, is 0.65 eV (60%) under the median of 5 laboratories' measurements, which span 1.4 eV. In our DFT code's HSE06 its barrier for holes from GaN into amorphous Al₂O₃, at its (000-1) face, is 0.56 eV (28%) under one laboratory's measurement. Over this study's defects the size checks average 0.02, 0.03 and 0.07 eV at charges 0, ±1 and ±2 (about 9, 3 and 6% of the initial-state changes), though far-reaching forms have none. At ±3 and ±4, where few have one, the correction for the defect's images averages 0.4 eV (25%). No higher charge has one, so those are the least sure. ", "notes": ["With the defect in charge +2, 7 bonds beyond the defect's own atoms have formed or broken, so the changes include a rearrangement of the stack."], "conventions": "A shift is positive where the binding energy is higher, and counts from a layer's mean line in the clean stack: Ga 2p from that of the GaN and Al 2p and O 1s from that of the amorphous Al₂O₃. A mean line is that of the layer's regular inner atoms, with their mean initial state and the mean screening of up to three of them. A shift's initial-state part is that of the core's Kohn–Sham level in the ground state, and its final-state part is the rest, which comes from how the hole is screened. Each binding energy is calculated as a difference from the same line in a gas, and put on an absolute scale by the measured Al 2p at 79.33 eV in Al(C₅H₇O₂)₃ (as given in Schaaf, Lawrence Berkeley Laboratory preprint LBL-4176, 1975, on an old scale that is probably about 0.2 eV low) and O 1s at 539.9 eV in H₂O (as given in Huang, J. Chem. Theory Comput., 20, 7990, 2024). A shift uses no measured value. The valence edge of GaN is its bulk's, at the layer's middle in the clean stack, in each functional's own bands, and a crystal's includes spin–orbit coupling. Its distance from this cell's last filled level is our DFT code's, with r²SCAN's for PBEsol. A measurement from the Fermi level is higher by that level's height over the edge. An IAO charge is an atom's charge in our DFT code's intrinsic atomic orbitals, in HSE06, without the hole. Atoms keep their numbers in the clean stack. A depth counts from the plane that divides two layers, which an interface's own atoms can lie on either side of. Interface 1 is the Ga face, (0001), of GaN under Al₂O₃. Interface 2 is the N face, (000-1), of GaN under Al₂O₃. Added atoms follow the last. A change is an atom's binding energy with the defect, less its own in the clean stack. Places in Å count from the defect's centre, with z across the layers. A size check is what a cell of twice the area, relaxed again, would add to a line's initial-state part, going by the potential at that atom in our DFT code's HSE06. The values don't include it.", "mean_lines_of_the_clean_stack": [{"line": "Ga 2p", "layer": "GaN", "inner_atoms": 45, "of_which_a_hole_counts_in_the_mean": 1, "shift_eV": "the zero", "Ga 2p binding energy from the valence edge of GaN, less that of gaseous GaCl₃ from the vacuum, eV": {"HSE06": -11.11, "r²SCAN": -10.53, "PBEsol": -10.21}, "standard_deviation_of_their_initial_state_shifts_in_PBEsol_eV": 0.05, "slope_of_the_layer's_initial_state_shifts_along_z_in_PBEsol_eV_per_nm": -0.08, "part of the line that is screening by the other layers, in the continuum model, eV": 0.04}, {"line": "Al 2p", "layer": "amorphous Al₂O₃", "inner_atoms": 27, "of_which_a_hole_counts_in_the_mean": 3, "shift_eV": "the zero", "Al 2p binding energy from the valence edge of GaN, eV": {"HSE06": 72.97, "r²SCAN": 73.52, "PBEsol": 73.71}, "standard_deviation_of_their_initial_state_shifts_in_PBEsol_eV": 0.35, "slope_of_the_layer's_initial_state_shifts_along_z_in_PBEsol_eV_per_nm": 0.7, "part of the line that is screening by the other layers, in the continuum model, eV": -0.1}, {"line": "O 1s", "layer": "amorphous Al₂O₃", "inner_atoms": 40, "of_which_a_hole_counts_in_the_mean": 3, "shift_eV": "the zero", "O 1s binding energy from the valence edge of GaN, eV": {"HSE06": 529.45, "r²SCAN": 530.07, "PBEsol": 530.33}, "standard_deviation_of_their_initial_state_shifts_in_PBEsol_eV": 0.4, "slope_of_the_layer's_initial_state_shifts_along_z_in_PBEsol_eV_per_nm": 0.7, "part of the line that is screening by the other layers, in the continuum model, eV": -0.1}], "the_same_atoms_in_the_clean_stack": [{"atom": "Ga142", "place": "1.0 Å into the GaN from interface 1", "bonds_angstrom": {"O157": 1.846, "N129": 1.922, "N128": 1.93, "N124": 1.949}, "iao_charge": 0.93, "Ga 2p shift, eV": {"HSE06": 0.06, "r²SCAN": 0.05, "PBEsol": 0.04}, "parts_of_PBEsol's_shift_eV": {"initial_state": -0.2, "final_state": 0.24}}, {"atom": "Al200", "place": "1.7 Å into the amorphous Al₂O₃ from interface 1", "bonds_angstrom": {"O162": 1.86, "O278": 1.88, "O161": 1.895, "O157": 1.899, "O177": 1.98, "O232": 1.986}, "iao_charge": 1.29, "Al 2p shift, eV": {"HSE06": -0.56, "r²SCAN": -0.53, "PBEsol": -0.56}, "parts_of_PBEsol's_shift_eV": {"initial_state": -0.38, "final_state": -0.18}}, {"atom": "O161", "place": "0.8 Å into the amorphous Al₂O₃ from interface 1", "bonds_angstrom": {"Al211": 1.787, "Ga146": 1.84, "Al200": 1.895}, "bond_angles_degrees": [106, 122, 128], "iao_charge": -0.83, "O 1s shift, eV": {"HSE06": -0.95, "r²SCAN": -0.97, "PBEsol": -0.93}, "parts_of_PBEsol's_shift_eV": {"initial_state": -0.42, "final_state": -0.51}}, {"atom": "O177", "place": "3.0 Å into the amorphous Al₂O₃ from interface 1", "bonds_angstrom": {"Al214": 1.744, "Al255": 1.831, "Al200": 1.98}, "bond_angles_degrees": [90, 95, 164], "iao_charge": -0.92, "O 1s shift, eV": {"HSE06": -0.83, "r²SCAN": -0.83, "PBEsol": -0.79}, "parts_of_PBEsol's_shift_eV": {"initial_state": -0.57, "final_state": -0.22}}], "with_the_defect": [{"charge": "+2", "net_spin_moment_mu_B": 0, "Fermi levels at which our DFT code's HSE06 has it lowest of the charges that stayed at the defect, in eV over the valence edge of GaN where that layer comes nearest, in a gap of 3.21 eV": [0.0, 2.04], "place": "0.8 Å into the amorphous Al₂O₃ from interface 1", "new_bonds_angstrom": {"O155–Al228": 1.9, "O161–Al214": 1.81, "Al174–O177": 2.08, "O181–Al209": 2.25, "O212–Al228": 2.1, "O217–Al276": 1.88}, "broken_bonds_angstrom": {"O161–Al211": 3.23, "O177–Al200": 2.98, "Al228–O278": 2.44}, "atoms_with_a_hole": [{"atom": "Ga142", "which": "2.2 Å from the defect's centre", "place": "1.3 Å into the GaN from interface 1", "bonds_angstrom": {"N129": 1.866, "N128": 1.869, "N124": 1.869}, "bond_angles_degrees": [115, 119, 120], "iao_charge": 0.95, "Ga 2p shift, eV": {"HSE06": 1.65, "r²SCAN": 1.57, "PBEsol": 1.47}, "parts_of_PBEsol's_shift_eV": {"initial_state": 1.48, "final_state": -0.01}, "change_eV": {"HSE06": 1.59, "r²SCAN": 1.51, "PBEsol": 1.42}, "parts_of_PBEsol's_change_eV": {"initial_state": 1.68, "final_state": -0.26}, "size_check_eV": -0.01}, {"atom": "Al200", "which": "2.3 Å from the defect's centre", "place": "1.8 Å into the amorphous Al₂O₃ from interface 1", "bonds_angstrom": {"O278": 1.693, "O162": 1.742, "O161": 1.798, "O232": 1.841}, "iao_charge": 1.34, "Al 2p shift, eV": {"HSE06": 0.32, "r²SCAN": 0.28, "PBEsol": 0.26}, "parts_of_PBEsol's_shift_eV": {"initial_state": 0.37, "final_state": -0.11}, "change_eV": {"HSE06": 0.88, "r²SCAN": 0.81, "PBEsol": 0.82}, "parts_of_PBEsol's_change_eV": {"initial_state": 0.75, "final_state": 0.07}, "size_check_eV": 0.0}, {"atom": "O161", "which": "1.5 Å from the defect's centre", "place": "0.8 Å into the amorphous Al₂O₃ from interface 1", "bonds_angstrom": {"Al200": 1.798, "Al214": 1.812, "Ga146": 2.047}, "bond_angles_degrees": [109, 118, 133], "iao_charge": -0.85, "O 1s shift, eV": {"HSE06": 0.82, "r²SCAN": 0.73, "PBEsol": 0.66}, "parts_of_PBEsol's_shift_eV": {"initial_state": 1.39, "final_state": -0.73}, "change_eV": {"HSE06": 1.77, "r²SCAN": 1.71, "PBEsol": 1.59}, "parts_of_PBEsol's_change_eV": {"initial_state": 1.81, "final_state": -0.22}, "size_check_eV": -0.03}, {"atom": "O177", "which": "3.0 Å from the defect's centre", "place": "3.4 Å into the amorphous Al₂O₃ from interface 1", "bonds_angstrom": {"Al214": 1.767, "Al255": 1.867, "Al174": 2.076}, "bond_angles_degrees": [92, 131, 132], "iao_charge": -0.88, "O 1s shift, eV": {"HSE06": 0.15, "r²SCAN": 0.12, "PBEsol": 0.09}, "parts_of_PBEsol's_shift_eV": {"initial_state": 0.55, "final_state": -0.46}, "change_eV": {"HSE06": 0.98, "r²SCAN": 0.95, "PBEsol": 0.89}, "parts_of_PBEsol's_change_eV": {"initial_state": 1.11, "final_state": -0.22}, "size_check_eV": -0.02}], "near_atoms_angstrom": {"O161": [1.54, -0.09, 0.0], "Al214": [0.64, -1.35, 0.93], "O206": [-1.03, -0.93, 1.29], "Ga142": [-0.52, 0.08, -2.12], "Al200": [1.59, 1.42, 0.98], "N128": [0.78, -1.22, -2.46], "O278": [0.45, 1.9, 2.14], "O156": [1.05, -2.81, -0.01], "O177": [1.07, -1.02, 2.61], "N129": [-0.08, 1.87, -2.38], "Ga146": [2.46, -0.64, -1.75], "O162": [1.43, 2.83, -0.03], "Al276": [-2.88, -1.08, 1.17], "N124": [-2.29, -0.48, -2.34], "Al174": [-0.92, -0.93, 3.17], "Ga147": [1.69, 2.47, -1.84], "Ga141": [0.42, -3.01, -1.82]}, "PBEsol's initial-state changes of the near atoms' lines, with no hole, eV": {"O161 1s": 1.81, "Al214 2p": 0.63, "O206 1s": -0.05, "Ga142 2p": 1.68, "Al200 2p": 0.75, "N128 1s": 1.01, "O278 1s": 0.4, "O156 1s": 0.75, "O177 1s": 1.11, "N129 1s": 1.05, "Ga146 2p": 1.32, "O162 1s": 0.99, "Al276 2p": 0.24, "N124 1s": 0.75, "Al174 2p": 0.89, "Ga147 2p": 0.84, "Ga141 2p": 0.73}}, {"charge": "0", "net_spin_moment_mu_B": 0, "Fermi levels at which our DFT code's HSE06 has it lowest of the charges that stayed at the defect, in eV over the valence edge of GaN where that layer comes nearest, in a gap of 3.21 eV": [2.05, 3.21], "place": "0.8 Å into the amorphous Al₂O₃ from interface 1", "new_bonds_angstrom": {"Ga142–Al214": 2.69}, "atoms_with_a_hole": [{"atom": "Ga142", "which": "1.6 Å from the defect's centre", "place": "0.7 Å into the GaN from interface 1", "bonds_angstrom": {"N128": 1.994, "N129": 2.011, "N124": 2.029, "Al214": 2.694}, "iao_charge": 0.46, "Ga 2p shift, eV": {"HSE06": -0.43, "r²SCAN": -0.44, "PBEsol": -0.4}, "parts_of_PBEsol's_shift_eV": {"initial_state": -0.21, "final_state": -0.19}, "change_eV": {"HSE06": -0.49, "r²SCAN": -0.49, "PBEsol": -0.44}, "parts_of_PBEsol's_change_eV": {"initial_state": -0.01, "final_state": -0.43}, "size_check_eV": -0.03}, {"atom": "Al200", "which": "2.1 Å from the defect's centre", "place": "1.8 Å into the amorphous Al₂O₃ from interface 1", "bonds_angstrom": {"O162": 1.806, "O278": 1.849, "O232": 1.851, "O161": 1.897, "O177": 1.907}, "iao_charge": 1.26, "Al 2p shift, eV": {"HSE06": -0.45, "r²SCAN": -0.46, "PBEsol": -0.47}, "parts_of_PBEsol's_shift_eV": {"initial_state": -0.14, "final_state": -0.33}, "change_eV": {"HSE06": 0.11, "r²SCAN": 0.07, "PBEsol": 0.09}, "parts_of_PBEsol's_change_eV": {"initial_state": 0.25, "final_state": -0.16}, "size_check_eV": -0.05}, {"atom": "O161", "which": "2.7 Å from the defect's centre", "place": "0.8 Å into the amorphous Al₂O₃ from interface 1", "bonds_angstrom": {"Al211": 1.807, "Ga146": 1.866, "Al200": 1.897}, "bond_angles_degrees": [102, 120, 134], "iao_charge": -0.83, "O 1s shift, eV": {"HSE06": -0.84, "r²SCAN": -0.86, "PBEsol": -0.82}, "parts_of_PBEsol's_shift_eV": {"initial_state": -0.16, "final_state": -0.66}, "change_eV": {"HSE06": 0.12, "r²SCAN": 0.11, "PBEsol": 0.11}, "parts_of_PBEsol's_change_eV": {"initial_state": 0.26, "final_state": -0.15}, "size_check_eV": -0.02}, {"atom": "O177", "which": "2.4 Å from the defect's centre", "place": "2.8 Å into the amorphous Al₂O₃ from interface 1", "bonds_angstrom": {"Al214": 1.77, "Al255": 1.897, "Al200": 1.907}, "bond_angles_degrees": [92, 97, 161], "iao_charge": -0.9, "O 1s shift, eV": {"HSE06": -0.72, "r²SCAN": -0.72, "PBEsol": -0.7}, "parts_of_PBEsol's_shift_eV": {"initial_state": -0.24, "final_state": -0.46}, "change_eV": {"HSE06": 0.11, "r²SCAN": 0.11, "PBEsol": 0.1}, "parts_of_PBEsol's_change_eV": {"initial_state": 0.33, "final_state": -0.23}, "size_check_eV": -0.01}], "near_atoms_angstrom": {"Al214": [0.14, -1.27, 0.82], "Ga142": [-0.4, -0.01, -1.5], "Al200": [1.56, 1.09, 1.0], "O177": [1.17, -0.48, 2.02], "O206": [-1.42, -1.22, 1.78], "O161": [2.68, -0.02, -0.06], "N128": [0.89, -1.19, -2.45], "O156": [0.88, -2.73, 0.05], "O278": [0.37, 2.01, 2.07], "N129": [-0.05, 1.79, -2.34], "O162": [1.42, 2.58, -0.01], "N124": [-2.19, -0.5, -2.32], "Ga146": [2.61, -0.62, -1.82], "Al276": [-3.05, -1.13, 1.02], "Ga147": [1.72, 2.4, -1.83], "Ga141": [0.48, -2.96, -1.81], "O158": [-1.36, 3.32, 0.19]}, "PBEsol's initial-state changes of the near atoms' lines, with no hole, eV": {"Al214 2p": 0.33, "Ga142 2p": -0.01, "Al200 2p": 0.25, "O177 1s": 0.33, "O206 1s": 0.11, "O161 1s": 0.26, "N128 1s": -0.19, "O156 1s": 0.04, "O278 1s": 0.09, "N129 1s": -0.08, "O162 1s": 0.12, "N124 1s": -0.25, "Ga146 2p": 0.03, "Al276 2p": -0.04, "Ga147 2p": -0.03, "Ga141 2p": -0.06, "O158 1s": -0.11}}], "agreement_of_the_functionals_on_the_changes": {"margin": 0.1, "all methods": {"on_each_atom's_sign": {"agree": 6, "disagree": 0, "too_close_to_tell": 2}, "on_each_pair's_order": {"agree": 24, "disagree": 0, "too_close_to_tell": 4}}, "r²SCAN against HSE06": {"on_each_atom's_sign": {"agree": 7, "disagree": 0, "too_close_to_tell": 1}, "on_each_pair's_order": {"agree": 24, "disagree": 0, "too_close_to_tell": 4}, "mean_difference": -0.0363, "mean_absolute_difference_as_percent_of_the_mean_size": 4.8, "mean_absolute_difference_in_changes_between_atoms_as_percent_of_their_mean_size": 4.0}, "PBEsol against HSE06": {"on_each_atom's_sign": {"agree": 6, "disagree": 0, "too_close_to_tell": 2}, "on_each_pair's_order": {"agree": 24, "disagree": 0, "too_close_to_tell": 4}, "mean_difference": -0.0613, "mean_absolute_difference_as_percent_of_the_mean_size": 9.8, "mean_absolute_difference_in_changes_between_atoms_as_percent_of_their_mean_size": 10.1}}, "median minutes for one hole on 32 CPUs, with each functional starting from the last one's orbitals": {"PBEsol": 5.9, "r²SCAN": 5.7, "HSE06": 48.7}, "run_times": ["single points of the ground state in VASP, in PBEsol, then r²SCAN, then HSE06, 3 runs (284 to 285 atoms): 2,475 to 4,113 s each on 32 vCPUs (AMD EPYC).", "single points with a core hole in VASP, in PBEsol, then r²SCAN, then HSE06, 19 runs (284 to 285 atoms): 2,356 to 4,653 s each on 32 vCPUs (AMD EPYC, Intel Xeon)."]}